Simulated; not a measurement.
{"formula": "Rb6H5I", "space_group": "C2/m", "property": "band gap", "method": {"name": "HSE06, without phonons or spin–orbit coupling, but for the values that name the coupling", "program": "dft"}, "notes": ["The change that spin–orbit coupling makes to the gap is from HSE06 made self-consistent with it.", "Coordinates of k are in the reciprocal axes of the conventional cell."], "structure": {"cell": {"a": 7.733, "b": 13.308, "c": 7.654, "beta": 109.88}, "sites": [["Rb", "4i", 0.2303, 0, 0.7847], ["Rb", "8j", 0.2187, 0.1877, 0.2436], ["H", "2a", 0, 0, 0], ["H", "4g", 0, 0.3368, 0], ["H", "4h", 0, 0.1689, 0.5], ["I", "2d", 0, 0.5, 0.5]], "relaxed_in": "r²SCAN+rVV10", "starting_structure": "a calculated one from the Alexandria database"}, "values": {"band_gap_eV": 4.48, "gap_type": "indirect", "valence_top_at": "Γ", "conduction_bottom_at": "zone-boundary point k = (0, 1, 0)", "least_direct_gap_eV": 4.52, "least_direct_gap_at": "zone-boundary point k = (0, 1, 0)", "band_gap_with_spin_orbit_eV": 4.48, "least_direct_gap_with_spin_orbit_eV": 4.52}, "ground_state": {"method": "r²SCAN+rVV10", "program": "dft", "energy_above_hull_meV_per_atom": 44, "band_gap_eV": 3.82, "band_gap_with_spin_orbit_eV": 3.82, "magnetic_order": "none"}, "notes_on_the_results": {"on_the_method": {"known_error": "In our tests on ten ionic halides to which it gave 4 to 6 eV, HSE06 was 1.1 to 2.6 eV narrower than the measured band gap."}}, "run_times": {"this_property": ["HSE06 single point with band energies, 2 runs (12 atoms): 6 s (18 k-points, bands at 1 k-point) and 10 s (20 k-points, bands at 3 k-points) on 16 vCPUs (Intel Xeon).", "HSE06+SOC single point with band energies (12 atoms, 18 k-points, bands at 1 k-point): 56 s on 16 vCPUs (Intel Xeon).", "Together these used 19 vCPU-minutes."]}}